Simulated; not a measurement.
{"formula": "La5InGe2", "space_group": "I4/mcm", "property": "a calculation that gave no result", "of": {"calculation": "the spins' linear response", "settings": {"transition": "Curie", "functional": "r2SCAN"}}, "method": {"name": "the spins' linear response, for the crystal as relaxed in r²SCAN", "program": "dft"}, "caution": "The crystal's structure or ground state is in some doubt; see the notes after the results.", "structure": {"cell": {"a": 8.364, "c": 14.584}, "sites": [["La", "4c", 0, 0, 0], ["La", "16l", 0.1611, 0.6611, 0.1393], ["In", "4a", 0, 0, 0.25], ["Ge", "8h", 0.3549, 0.8549, 0]], "relaxed_in": "r²SCAN", "starting_structure": "a calculated one from the Alexandria database"}, "ground_state": {"method": "r²SCAN", "program": "dft", "energy_above_hull_meV_per_atom": 21, "magnetic_order": "ferromagnetic", "kind_of_order_is_decided_in_this_method": false}, "notes_on_the_results": {"notes": ["The calculation in r²SCAN gave no ordering temperature. The response couldn't be completed, as happens where a moment dies on the finer mesh or the state is unstable, so there are no values.", "The remaining notes are on the crystal's structure and ground state.", "DFT often gives a metal weak moments that the real one lacks, so this one's may not be real."]}, "run_times": {"this_calculation": ["r²SCAN single point (16 atoms, 32 k-points, spin-polarised, light settings): 22 s on 4 vCPUs (AMD EPYC).", "r²SCAN single point with exchange couplings, stopped by an error (16 atoms, 6×6×6 k-mesh, spin-polarised): 6.1 min on 16 vCPUs (AMD EPYC).", "Together these used 1.7 vCPU-hours."]}}